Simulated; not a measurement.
{"formula": "CaBiFe2O6", "space_group": "R3", "property": "band gap", "method": {"name": "HSE06, without phonons or spin–orbit coupling", "program": "dft", "known_error": "In our tests on 44 magnetic insulators of 3d metals, HSE06 missed the measured gap, mostly an edge of absorption, by 0.7 eV on average, and was usually too wide."}, "notes": ["Those differ slightly, which adds to the error of any difference between the runs, and can by itself fail a check.", "The least direct gap is taken within one spin.", "Spin–orbit coupling, which is left out, may narrow or close this gap.", "In our tests on 266 insulators with bismuth, it took 0.45 eV off the gap in the median, and up to 1.7.", "HSE06's band edges were sought on its k-mesh, at points where the ground state's bands lie at or near their edges, and where its own levels pointed to a narrower gap. So a place that symmetry doesn't fix is usually taken from those bands, and is only rough.", "HSE06 can hold up moments and open a false gap in a compound that is really a metal, as many with one d electron or a mixed valence are.", "HSE06 with spin–orbit coupling isn't set up here for magnets.", "Coordinates of k are in the reciprocal axes of the conventional cell.", "The remaining notes are on the crystal's structure and ground state.", "r²SCAN+U can choose the wrong magnetic order, or give one to a crystal that really has none."], "caution": "The crystal's structure or ground state is in some doubt; see the notes after the results.", "structure": {"cell": {"a": 5.467, "c": 13.859}, "sites": [["Ca", "3a", 0, 0, 0], ["Bi", "3a", 0, 0, 0.4891], ["Fe", "3a", 0, 0, 0.2705], ["Fe", "3a", 0, 0, 0.7699], ["O", "9b", 0.008, 0.404, 0.5333], ["O", "9b", 0.0202, 0.5964, 0.0373]], "relaxed_in": "r²SCAN+U (U = 2.5 eV on Fe)", "starting_structure": "a calculated one from the Alexandria database"}, "values": {"band_gap_eV": 0.33, "gap_type": "between opposite spins", "valence_top_at": "zone-boundary point k = (0, 0, 1.5)", "conduction_bottom_at": "Γ", "least_direct_gap_eV": 1.2, "least_direct_gap_at": "near k = (0, 0, 0.34)", "band_gap_with_spin_orbit_eV": null, "sizes_of_the_largest_moments_within_atomic_spheres_μB": {"Fe": 3.96, "O": 0.16, "Bi": 0.1}}, "ground_state": {"method": "r²SCAN+U", "program": "dft", "energy_above_hull_meV_per_atom": 38, "band_gap_eV": 0.0, "band_gap_with_spin_orbit_eV": 0.0, "magnetic_order": "ferrimagnetic"}, "notes_on_the_results": {"notes": ["The valence top is in the majority spin, and the conduction bottom in the other.", "The remaining notes are on the crystal's structure and ground state.", "The Fe ions lie on a symmetry axis and, by a rough count from the net moment, may have their d level partly filled, and no run started from a Jahn–Teller distortion that alternates from ion to ion. So r²SCAN+U could have missed a gap that needs such a distortion, or an order of the orbitals or charges.", "The crystal comes out as a metal with its U, which suits insulators: a U favours moments, and an order of charges or orbitals that would open a gap can be missed."]}, "run_times": {"this_property": ["HSE06 single point with band energies, 3 runs (10 atoms, 5×5×5 k-mesh, spin-polarised): from 49 s (bands at 7 k-points) to 64 s (bands at 4 k-points) on 16 vCPUs (AMD EPYC), summing to 2.9 min.", "PBEsol+U single point, 2 runs (10 atoms, 3×3×3 k-mesh, spin-polarised): 7 to 8 s each on 4 vCPUs (AMD EPYC).", "PBEsol+U search for the lowest filling of the orbitals (10 atoms, 3×3×3 k-mesh, spin-polarised, light settings): 6 s on 4 vCPUs (AMD EPYC).", "HSE06 single point with band energies (10 atoms, 5×5×5 k-mesh, bands at 4 k-points, spin-polarised): 2.2 min on 16 vCPUs (AMD EPYC).", "Together these used 84 vCPU-minutes."]}}